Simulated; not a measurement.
{"formula": "Ba2Pd2Sn", "space_group": "C2/c", "property": "band gap", "method": {"name": "HSE06, without phonons or spin–orbit coupling", "program": "dft", "known_error": "In our tests HSE06 closed several narrow gaps, of up to 0.3 eV, and an optical one of 0.75 eV. A zero can also be false where the real crystal has a lower symmetry."}, "caution": "The crystal's structure or ground state is in some doubt; see the notes after the results.", "structure": {"cell": {"a": 10.638, "b": 6.248, "c": 8.676, "beta": 103.37}, "sites": [["Ba", "8f", 0.1475, 0.1409, 0.1447], ["Pd", "8f", 0.1312, 0.369, 0.4984], ["Sn", "4e", 0, 0.6239, 0.25]], "relaxed_in": "r²SCAN", "starting_structure": "a calculated one from the Alexandria database"}, "values": {"band_gap_eV": 0.0, "band_gap_with_spin_orbit_eV": null}, "ground_state": {"method": "r²SCAN", "program": "dft", "energy_above_hull_meV_per_atom": 44, "band_gap_eV": 0.0, "band_gap_with_spin_orbit_eV": 0.0, "magnetic_order": "none"}, "notes_on_the_results": {"notes": ["HSE06 with spin–orbit coupling wasn't run, since so plain a metal would have no gap with it either.", "The remaining notes are on the crystal's structure and ground state.", "The crystal lies 44 meV per atom above another structure of this formula, one built by analogy with a form of Sr₂Pd₂Al, in space group Fdd2."]}, "run_times": {"this_property": ["HSE06 single point with band energies (10 atoms, 63 k-points, bands at 14 k-points): 50 s on 16 vCPUs (Intel Xeon)."]}}